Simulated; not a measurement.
{"material": "amorphous SiO₂/largely crystalline HfO₂ with an oxide layer of 75% Sc and 25% Mo", "family": "dipole layers between amorphous silica and largely crystalline hafnia", "design": {"dopant": "Sc", "codopant": "Mo", "share": 25}, "added_cations_1e14_per_cm2": {"Mo": 1.81, "Sc": 5.44}, "method": "Learned potentials made this structure. NEP89 quenched the two films, and PET-MAD relaxed them, and then, with every mass set to 25 u, melted the middle of the stack at 5000 K, held it at 3200 K for 4.5 ps, cooled it to 1400 K in 9 ps and then to 100 K, and relaxed it. r²SCAN at 500 eV (PAW, Γ point, dipole correction) then relaxed it for up to 12 steps, towards 0.12 eV/Å. Atoms tagged 0 stayed where the potentials put them, and those tagged 2 moved as one body. The undoped stacks' and crystalline oxides' values were calculated beforehand in the DFT code, with the same PAW files. A threshold shift is the vacuum step of a blank, which is the same stack with a layer of HfO₂, less this stack's.", "check_against_measurements": "This method missed its check: for six elements, differences between mean shifts were 0.32 V off, where 0.25 was allowed and predicting no change gives 0.44. That supports a large change's direction, and not its size. The other quantities are unchecked. No measured shift was compared for Mo. Measured with Sc alone, in other stacks: −0.05 V for a whole film of its oxide, with fixed charge taken out (Adachi et al., ECS Transactions 11(4), 157, 2007).", "limits": "There is no silicon channel, gate metal or fixed charge, and the layer was put at the interface by hand. The potentials have no explicit long-range electrostatics. PET-MAD's energies favour large dipoles more than r²SCAN's do, so it probably exaggerates differences between layers. The slab's free faces can set its gap. The melt's height is fixed by an assumed volume for each oxide, which the added thickness mostly repeats.", "note": "This is one small glass. Its step scatters from glass to glass by 0.6 to 1.2 V, depending on the layer, so only the mean of many is a prediction. A state's shares are as the DFT code divides it among the atoms, and another division would give other shares.", "zero_of_the_shifts": "The blank only adds HfO₂ to HfO₂, which should shift nothing, yet its vacuum step lies 0.26 ± 0.05 V from that of the stack with no layer, for an unknown cause. So the zero of these shifts is unsure by about that much, and those from the blank were mostly more negative than the measured ones. This layer's mean shift is negative from the blank and positive from the stack with no layer, so the calculation doesn't show which way it moves a threshold.", "threshold_shift_of_all_cells_V": {"mean": -0.052, "standard_error": 0.078, "cells": 125, "mean_from_the_stack_with_no_layer": 0.204}, "r2SCAN": {"vacuum_step_hafnia_less_silica_eV": -2.2, "slab_gap_eV": 2.859, "highest_filled_state_shares": {"O": 0.94, "Si": 0.03, "Hf": 0.0, "Sc": 0.03, "Mo": 0.0}, "lowest_empty_state_shares": {"O": 0.39, "Si": 0.0, "Hf": 0.04, "Sc": 0.03, "Mo": 0.54}, "threshold_shift_V": 0.51, "largest_force_left_eV_per_angstrom": 0.116, "dopants": {"Mo": {"effective_coordination_number": 3.96, "oxygen_bond_angstrom": 1.793, "share_of_its_oxygens_on_Si": 0.0, "share_of_its_oxygens_on_Hf": 0.56}, "Sc": {"effective_coordination_number": 4.65, "oxygen_bond_angstrom": 2.051, "share_of_its_oxygens_on_Si": 0.46, "share_of_its_oxygens_on_Hf": 0.42}}, "Si_O_Si_bridges": 43, "oxygens_on_one_Si": 10, "O_O_bonds": 0}, "structure_from_the_learned_potentials": {"cell_angstrom": [10.5, 10.5, 29.0], "elements": "O O O O O O O O O Si O O Si Si O Si Si Si O O O O O O O Si O O O O O Si O O O O O O O O O O Si Si Si O Si O O O Si O O O Si Si O O Si Si Si O Si O Si Si O O Si O Si Si O Hf O O O O O O O Hf Hf O O O Hf Hf O Hf O O O Hf Hf O Hf O O O Hf O O O O O O Hf O O O O Hf O O Hf O Hf Hf O O O O Hf O Hf O O O O O Hf O Hf Hf O Hf Hf O Hf O Hf O O O O O O O Sc O O Sc Mo O O Sc Mo O O O Sc Sc O Sc O O", "tags": "10010001001010111010110111011000110111100011001000000010111011111011000022212112122111212112221111111212121121222111112212211211122222122122212211111111111111111111111", "positions_angstrom": [[2.231, 2.699, 9.952], [7.977, 2.748, 6.774], [0.426, 9.484, 7.356], [2.737, 8.955, 12.244], [2.584, 2.646, 5.647], [4.185, 0.449, 6.108], [9.515, 9.741, 5.17], [1.682, 5.392, 9.83], [2.039, 4.202, 7.673], [7.746, 1.691, 7.97], [0.212, 9.331, 12.033], [6.371, 1.012, 7.513], [2.605, 1.23, 9.381], [0.568, 9.525, 5.73], [5.08, 4.833, 12.874], [5.285, 5.012, 9.566], [1.616, 3.998, 10.693], [9.56, 9.828, 8.144], [6.549, 10.399, 10.093], [1.297, 8.131, 5.233], [8.507, 6.048, 10.117], [4.146, 0.772, 9.526], [8.597, 4.931, 5.533], [8.424, 8.231, 11.588], [7.601, 2.154, 9.524], [10.49, 1.996, 15.357], [0.085, 3.268, 6.145], [7.303, 6.164, 12.57], [5.63, 6.178, 10.621], [8.351, 9.051, 7.389], [9.152, 0.88, 7.974], [5.559, 10.349, 6.766], [2.618, 4.334, 12.018], [9.887, 6.189, 12.505], [2.138, 6.81, 7.408], [1.765, 0.201, 10.345], [9.773, 9.256, 9.607], [6.65, 1.858, 12.053], [0.25, 3.827, 11.464], [9.245, 4.48, 8.117], [2.243, 1.184, 7.799], [7.773, 6.522, 7.484], [8.583, 6.607, 11.667], [4.373, 8.813, 12.103], [9.147, 3.828, 6.608], [1.614, 5.299, 5.35], [4.209, 3.779, 12.022], [8.038, 7.598, 5.147], [1.598, 0.23, 5.397], [6.657, 4.666, 8.744], [1.607, 3.85, 6.155], [4.051, 5.562, 8.666], [10.165, 6.702, 6.513], [6.602, 9.758, 5.626], [7.324, 1.163, 10.813], [1.216, 6.734, 6.073], [1.566, 0.603, 13.104], [9.739, 0.635, 14.79], [5.117, 9.942, 9.518], [2.69, 1.112, 6.23], [5.734, 6.179, 12.241], [9.478, 2.356, 16.553], [9.325, 9.462, 11.131], [4.536, 8.79, 10.473], [1.677, 10.104, 11.84], [8.066, 5.465, 8.664], [4.739, 3.76, 10.478], [8.712, 0.424, 11.333], [8.619, 6.443, 6.111], [5.19, 9.317, 7.998], [2.451, 5.576, 8.421], [8.099, 9.102, 5.777], [5.459, 3.968, 22.036], [3.989, 7.469, 23.423], [2.694, 2.222, 23.798], [6.946, 3.917, 18.255], [5.136, 9.219, 23.848], [6.813, 5.678, 20.178], [7.565, 9.064, 16.665], [7.989, 3.97, 21.846], [4.069, 2.393, 12.803], [6.576, 5.719, 22.326], [1.325, 2.222, 22.323], [1.655, 2.317, 19.895], [9.281, 5.895, 19.828], [9.329, 7.765, 18.086], [1.326, 9.221, 22.321], [0.15, 5.876, 18.305], [10.387, 2.219, 23.85], [3.058, 0.469, 19.715], [1.503, 7.53, 18.298], [2.695, 9.224, 23.796], [2.693, 5.725, 23.797], [3.989, 0.469, 23.426], [8.383, 3.96, 19.741], [4.16, 2.227, 20.094], [2.906, 3.979, 19.672], [3.52, 3.568, 15.393], [9.336, 2.103, 19.895], [9.836, 6.114, 16.45], [2.951, 10.366, 16.409], [2.739, 7.471, 21.838], [1.629, 9.242, 20.257], [5.134, 5.718, 23.848], [4.104, 9.075, 19.456], [7.944, 5.722, 23.802], [6.852, 2.195, 20.227], [5.586, 2.254, 18.644], [0.209, 3.971, 22.036], [4.318, 0.72, 18.035], [0.21, 7.471, 22.035], [10.388, 9.22, 23.848], [9.24, 7.47, 23.428], [6.902, 0.655, 18.125], [6.818, 9.294, 20.107], [5.656, 5.531, 18.373], [4.383, 9.003, 16.644], [0.285, 9.211, 18.665], [3.988, 3.968, 23.426], [7.989, 0.47, 21.844], [9.277, 8.22, 14.695], [7.946, 2.222, 23.803], [7.991, 7.469, 21.844], [5.73, 9.33, 17.966], [1.593, 5.636, 20.161], [6.577, 2.221, 22.328], [4.835, 7.404, 12.754], [10.032, 3.986, 18.508], [4.36, 3.823, 18.154], [2.739, 0.471, 21.84], [5.461, 0.471, 22.036], [9.242, 0.469, 23.427], [0.21, 0.47, 22.032], [1.324, 5.722, 22.322], [2.882, 7.482, 19.774], [5.136, 2.219, 23.853], [6.577, 9.22, 22.326], [8.225, 0.414, 19.749], [5.463, 7.469, 22.035], [9.239, 3.97, 23.43], [7.945, 9.223, 23.801], [8.006, 7.532, 19.752], [2.737, 3.971, 21.842], [10.386, 5.721, 23.851], [5.181, 9.97, 12.793], [1.959, 5.712, 14.97], [0.437, 3.126, 14.272], [1.722, 0.209, 18.208], [1.467, 1.621, 15.986], [5.606, 1.153, 13.634], [3.808, 0.81, 14.932], [1.452, 9.262, 15.739], [2.556, 2.063, 14.148], [2.989, 5.012, 16.185], [1.938, 4.68, 17.712], [9.568, 0.242, 18.099], [0.144, 2.06, 18.318], [8.554, 7.464, 16.13], [7.253, 6.456, 15.752], [4.11, 5.875, 19.623], [6.449, 7.404, 18.33], [8.131, 0.624, 16.27], [0.555, 4.803, 13.146], [6.716, 1.22, 15.254], [0.285, 9.551, 14.258], [9.393, 9.189, 20.135], [4.372, 6.027, 16.682]]}, "structure_after_r2SCAN": {"cell_angstrom": [10.5, 10.5, 29.0], "elements": "O O O O O O O O O Si O O Si Si O Si Si Si O O O O O O O Si O O O O O Si O O O O O O O O O O Si Si Si O Si O O O Si O O O Si Si O O Si Si Si O Si O Si Si O O Si O Si Si O Hf O O O O O O O Hf Hf O O O Hf Hf O Hf O O O Hf Hf O Hf O O O Hf O O O O O O Hf O O O O Hf O O Hf O Hf Hf O O O O Hf O Hf O O O O O Hf O Hf Hf O Hf Hf O Hf O Hf O O O O O O O Sc O O Sc Mo O O Sc Mo O O O Sc Sc O Sc O O", "tags": "10010001001010111010110111011000110111100011001000000010111011111011000022212112122111212112221111111212121121222111112212211211122222122122212211111111111111111111111", "positions_angstrom": [[2.196, 2.697, 9.953], [7.977, 2.748, 6.774], [0.426, 9.484, 7.356], [2.686, 8.999, 12.263], [2.584, 2.646, 5.647], [4.185, 0.449, 6.108], [9.515, 9.741, 5.17], [1.673, 5.419, 9.821], [2.039, 4.202, 7.673], [7.746, 1.691, 7.97], [0.14, 9.322, 12.016], [6.371, 1.012, 7.513], [2.581, 1.227, 9.381], [0.568, 9.525, 5.73], [5.043, 4.814, 12.846], [5.286, 5.017, 9.551], [1.576, 4.012, 10.655], [9.56, 9.828, 8.144], [6.526, 10.398, 10.092], [1.297, 8.131, 5.233], [8.474, 6.066, 10.116], [4.122, 0.77, 9.543], [8.597, 4.931, 5.533], [8.299, 8.281, 11.537], [7.587, 2.159, 9.521], [10.331, 2.183, 15.227], [0.085, 3.268, 6.145], [7.244, 6.202, 12.575], [5.604, 6.18, 10.617], [8.351, 9.051, 7.389], [9.152, 0.88, 7.974], [5.559, 10.349, 6.766], [2.578, 4.35, 11.984], [9.821, 6.318, 12.471], [2.138, 6.81, 7.408], [1.723, 0.198, 10.331], [9.755, 9.252, 9.606], [6.585, 1.857, 12.033], [0.196, 3.899, 11.404], [9.245, 4.48, 8.117], [2.243, 1.184, 7.799], [7.773, 6.522, 7.484], [8.497, 6.665, 11.642], [4.317, 8.815, 12.107], [9.147, 3.828, 6.608], [1.614, 5.299, 5.35], [4.166, 3.791, 11.963], [8.038, 7.598, 5.147], [1.598, 0.23, 5.397], [6.657, 4.666, 8.744], [1.607, 3.85, 6.155], [4.051, 5.562, 8.666], [10.165, 6.702, 6.513], [6.602, 9.758, 5.626], [7.289, 1.172, 10.803], [1.216, 6.734, 6.073], [1.416, 0.642, 13.053], [9.537, 0.837, 14.686], [5.094, 9.941, 9.518], [2.69, 1.112, 6.23], [5.675, 6.181, 12.234], [9.331, 2.609, 16.407], [9.26, 9.475, 11.107], [4.496, 8.802, 10.482], [1.601, 10.106, 11.823], [8.066, 5.465, 8.664], [4.723, 3.758, 10.44], [8.686, 0.45, 11.325], [8.619, 6.443, 6.111], [5.19, 9.317, 7.998], [2.451, 5.576, 8.421], [8.099, 9.102, 5.777], [5.209, 4.24, 21.886], [3.739, 7.74, 23.273], [2.444, 2.494, 23.648], [6.709, 4.179, 18.092], [4.886, 9.49, 23.699], [6.576, 5.928, 20.024], [7.335, 9.32, 16.567], [7.739, 4.242, 21.696], [3.969, 2.39, 12.702], [6.326, 5.99, 22.176], [1.075, 2.493, 22.173], [1.409, 2.609, 19.769], [9.048, 6.174, 19.68], [9.096, 8.016, 17.922], [1.076, 9.492, 22.171], [-0.082, 6.129, 18.152], [10.137, 2.49, 23.7], [2.84, 0.723, 19.586], [1.274, 7.774, 18.165], [2.445, 9.495, 23.646], [2.443, 5.996, 23.647], [3.739, 0.74, 23.276], [8.124, 4.242, 19.595], [3.923, 2.488, 19.94], [2.667, 4.251, 19.525], [3.339, 3.687, 15.292], [9.09, 2.381, 19.77], [9.608, 6.362, 16.296], [2.713, 10.555, 16.325], [2.489, 7.742, 21.688], [1.371, 9.5, 20.107], [4.884, 5.99, 23.698], [3.865, 9.355, 19.369], [7.694, 5.993, 23.652], [6.602, 2.478, 20.08], [5.351, 2.514, 18.485], [-0.041, 4.243, 21.886], [4.095, 0.956, 17.89], [-0.04, 7.742, 21.886], [10.138, 9.492, 23.699], [8.99, 7.742, 23.278], [6.691, 0.933, 18.003], [6.578, 9.569, 19.96], [5.427, 5.796, 18.181], [4.115, 9.164, 16.603], [0.067, 9.475, 18.48], [3.738, 4.239, 23.276], [7.739, 0.742, 21.694], [8.996, 8.454, 14.553], [7.696, 2.494, 23.653], [7.741, 7.741, 21.694], [5.522, 9.593, 17.831], [1.358, 5.898, 20.018], [6.327, 2.492, 22.178], [4.739, 7.382, 12.742], [9.761, 4.256, 18.362], [4.117, 4.082, 18.004], [2.489, 0.742, 21.69], [5.211, 0.742, 21.886], [8.992, 0.74, 23.277], [-0.04, 0.742, 21.882], [1.074, 5.993, 22.172], [2.648, 7.753, 19.632], [4.886, 2.491, 23.703], [6.327, 9.491, 22.176], [8.001, 0.683, 19.609], [5.213, 7.741, 21.885], [8.989, 4.241, 23.28], [7.695, 9.494, 23.651], [7.775, 7.801, 19.605], [2.487, 4.242, 21.692], [10.136, 5.992, 23.701], [5.144, 9.944, 12.824], [1.802, 5.843, 14.8], [0.34, 3.263, 14.137], [1.497, 0.493, 18.107], [1.295, 1.766, 15.846], [5.466, 1.197, 13.572], [3.604, 0.905, 14.822], [1.106, 9.466, 15.816], [2.393, 2.184, 14.002], [2.802, 5.148, 16.047], [1.699, 4.893, 17.562], [9.345, 0.523, 17.969], [-0.092, 2.344, 18.208], [8.317, 7.703, 16.008], [6.99, 6.693, 15.712], [3.874, 6.158, 19.432], [6.203, 7.67, 18.218], [7.944, 0.87, 16.168], [0.507, 4.942, 13.051], [6.466, 1.452, 15.239], [0.078, 9.732, 14.208], [9.156, 9.444, 19.962], [4.173, 6.204, 16.475]]}, "run_times": ["melt and quench of 2 cells with the learned potential PET-MAD, 64 runs (167 atoms): 2,486 to 5,265 s each on 4 vCPUs (AMD EPYC, Intel Xeon).", "r²SCAN relaxation, 127 runs (167 atoms): 100 to 968 s each on 16 vCPUs (AMD EPYC, Intel Xeon).", "HSE06 single point, 4 runs (167 atoms): 435 to 449 s each on 16 vCPUs (AMD EPYC)."]}